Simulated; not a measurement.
{"property": "adsorption energy", "adsorbate": "MoO2Cl2", "adsorbate_name": "dichlorodioxomolybdenum", "adsorbate_formula": "Cl2MoO2", "surface": "bare rutile SnO₂(110)", "series": ["Adsorption of compounds of Mo on bare rutile SnO₂(110), changing the ligands", "Adsorption of MoO2Cl2 on bare oxides, changing the oxide", "Adsorption of MoO2Cl2 on the bare (110) faces of rutile oxides, changing the metal", "Adsorption of MoO2Cl2 on rutile SnO₂(110), changing how the surface is ended"], "definition": "The energy of the slab with one adsorbate, less those of the relaxed clean slab and the free adsorbate, so that a negative one means binding. It has no zero-point, thermal or spin–orbit term.", "method": "Plane-wave PAW DFT, with a dipole correction and Gaussian smearing of 0.01 eV, extrapolated to none. r²SCAN+rVV10 relaxed the slabs at a cutoff of 570 eV with the Γ point. rev-vdW-DF2, RPBE-D3, HSE06-D3 and ωB97M-V are self-consistent single points on those structures, at 510 eV (570 for ωB97M-V). D3 is the dftd3 library's, with zero damping for RPBE and Becke–Johnson damping for HSE06. The free adsorbate is in a box, at Γ. The DFT code's cutoffs are the middle of a smooth edge, and its single points have its search for lower electronic states. The slab's runs have no spin, and that with the adsorbate was tested for a magnetic state.", "slab": "The slab was cut from the bulk crystal, with 4 trilayers, of which the lowest 2 are held. Its back is bare and relaxed. Its cell has 96 O and 48 Sn, and one adsorbate on one side, which is 0.78 per nm².", "search": "The learned potential PET-MAD with D3 and another learned potential proposed poses from 208 starts and 48 further moves. DFT took a few steps in 13 trials, and went on to relax 6. The search was for the whole molecule, and didn't look for its reactions, whose products may lie much lower. Starts were put in contact, so a barrier may lie between the gas and a structure here.", "known_errors": "Against 25 measured energies of small molecules on bare MgO, TiO₂ and ZnO, r²SCAN+rVV10 passed our check. It missed them by 0.12 eV on average (20% of their mean), always binding too strongly, and changes between like cases by 0.08 eV (23%). The other methods' errors in the energies were 9% in rev-vdW-DF2, 17% in RPBE-D3, 24% in HSE06-D3 and 19% in ωB97M-V. None of those adsorbates had Cl or Mo, so this case counts as unchecked. In 76 adsorptions of molecules on silicon and, less often, its oxide and nitride, mostly weak ones, the mean differences from our values corrected to CCSD(T) were 8% (0.05 eV) for r²SCAN+rVV10, 10% for rev-vdW-DF2, 12% for ωB97M-V, 15% for RPBE-D3 and 17% for HSE06-D3. In 70 random cases, two searches that were at least as thorough as this one differed by over 0.05 eV in five (by up to 1.2 eV, or about 50%), and in a sixth only one of them found a minimum with the molecule whole. So a lower structure is missed in a few per cent or more. In 25 cases, 1.3 to 2 times the area moved the energy by 0.02 eV on average (1%), and 0.19 at most. In 27 cases on nine crystalline faces, a slab half as thick again moved it by 0.01 eV on average (1%) and 0.08 at most, but on rutile TiO₂(110) the thickness moved it by up to 0.3 eV (12%).", "notes": ["Binding on this face changes with the number of layers. On the bare slab, split water is bound about 0.1 eV (6%) more weakly than with five or six."], "doubts": ["Some of these results are doubtful; see the notes after them."], "adsorption_energy_eV": {"r²SCAN+rVV10": -2.05, "rev-vdW-DF2": -1.62, "RPBE-D3": -1.45, "HSE06-D3": -2.13, "ωB97M-V": -2.03}, "agreement": "The 5 functionals agree on the sign. They span 0.68 eV, or 33% of r²SCAN+rVV10's value.", "lower_product_from_another_start": {"about": "So in r²SCAN+rVV10 the whole adsorbate is at best metastable. The barrier to this wasn't calculated and may be high, and other products may lie lower.", "binding": "It is split into ClMoO2 (bonded to the surface's O and Sn) and Cl (bonded to the surface's Sn). Within the adsorbate 1 Mo–Cl bond opened.", "energy_from_the_same_zero_eV": {"r²SCAN+rVV10": -3.4, "rev-vdW-DF2": -2.69, "RPBE-D3": -2.27, "HSE06-D3": -3.41, "ωB97M-V": -3.53}}, "in_r²SCAN+rVV10": {"geometry": {"about": "A bond here is a distance within 0.4 Å of the sum of two covalent radii, or 0.3 Å with H.", "binding": "Its Mo is bonded to 1 O of the surface; 1 of its O is bonded to 2 Sn of the surface. Within the slab 2 Sn–O bonds opened and 1 Sn–O bond formed.", "bonds_to_the_surface": {"adsorbate Mo (which had bonds to 2 Cl and 2 O) to surface O (which had bonds to 2 Sn)": {"ang": [1.81], "bond_index_ICOBI": [1.19]}, "adsorbate O (which had bonds to 1 Mo) to surface Sn (which had bonds to 6 O)": {"ang": [2.09, 2.1], "bond_index_ICOBI": [0.47, 0.47]}}, "height_of_its_lowest_O_over_the_outermost_O_ang": -0.12, "its_most_changed_bonds_free_and_adsorbed_ang": {"Mo–O": [[1.675, 2.048], [1.675, 1.658]], "Mo–Cl": [[2.249, 2.323], [2.249, 2.272]]}, "largest_move_in_the_slab_but_for_H_ang": {"O": 2.83}, "shortest_distance_to_its_periodic_images_ang": 8.54}, "parts_of_the_energy_eV": {"straining_the_slab": 4.19, "straining_the_adsorbate": 3.76, "joining_the_two_in_those_shapes": -10.0}, "rVV10's_term_within_the_whole_eV": -0.42, "bader_charges_e": {"net_on_the_adsorbate's_atoms": -0.3, "at_its_closest_bonds_before_and_after": {"adsorbate Mo (which had bonds to 2 Cl and 2 O)": [2.46, 2.59], "surface O (which had bonds to 2 Sn)": [-1.22, -1.05], "adsorbate O (which had bonds to 1 Mo)": [-0.75, -1.25], "surface Sn (which had bonds to 6 O)": [2.57, 2.59]}}, "dipole_of_the_free_adsorbate_debye": 1.22, "shift_of_the_vacuum_level_on_adsorption_eV": 0.26, "vibrations": {"about": "Harmonic and unscaled. The slab is fixed but for atoms bonded to the adsorbate (unless 6.5 or more times as heavy as their partner), so some modes are partly the slab's. The zero-point change is with all of it fixed. The adsorbed list has only modes with over 12% of their kinetic energy on the adsorbate, so it may lack the Mo–O stretching against the surface, in which mostly the slab's lighter atom moves. Modes against the surface are rough, and those under 100 cm⁻¹ aren't listed.", "free_per_cm": [1036, 1007, 458, 440, 344, 240, 207, 177, 117], "adsorbed_per_cm": [1046, 814, 587, 498, 442, 404, 377, 319, 314, 246, 212, 170, 136, 112], "change_of_zero_point_energy_on_adsorption_eV": 0.04}, "other_relaxed_structures": [{"binding": "Its Mo is bonded to 1 O of the surface; 1 of its O is bonded to 1 Sn of the surface.", "closest_bonds": ["adsorbate Mo (which had bonds to 2 Cl and 2 O) to surface O (which had bonds to 2 Sn), 2.05 Å", "adsorbate O (which had bonds to 1 Mo) to surface Sn (which had bonds to 5 O), 2.06 Å"], "energy_from_the_same_zero_eV": -2.05}], "structure": {"about": "In Å, from the slab's nearest atom, with z along the outward normal.", "cell_ang": [[11.709, 0.0, 0.0], [4.018, 10.997, 0.0], [0.0, 0.0, 34.0]], "adsorbate": ["Mo 0.80 -1.19 1.10", "O 1.42 -2.12 -0.61", "O -0.41 -2.21 1.60", "Cl 0.99 0.33 2.78", "Cl 2.77 -2.16 1.86"], "nearest_atoms_of_the_slab": ["O 0.00 0.00 0.00", "Sn 0.19 -3.25 -1.87", "Sn 2.91 -1.36 -1.87", "O 1.61 -2.38 -3.17", "O -0.98 -1.57 -2.09", "O 1.74 0.33 -2.12", "O -1.05 -4.12 -0.61", "O 1.47 -4.92 -1.82", "O 4.05 -3.12 -1.82", "O 4.12 -0.43 -0.61", "Sn -0.33 0.41 -1.99"]}}, "orbital_levels_from_the_vacuum_eV": {"about": "A thin slab's edges differ from a thick crystal's, and may be those of either face. An empty level within 1.2 eV of the vacuum is left out.", "r²SCAN+rVV10": {"clean_slab_over_the_whole_zone": {"highest_filled": -7.83, "lowest_empty": -6.4}, "free_adsorbate": {"highest_filled": -8.68, "lowest_empty": -4.51}, "with_the_adsorbate_on_the_mesh": {"highest_filled": -8.08, "lowest_empty": -6.62, "shares_of_those_on_the_adsorbate": [0.74, 0.01]}}, "HSE06": {"clean_slab_over_the_whole_zone": {"highest_filled": -8.64, "lowest_empty": -6.22}, "free_adsorbate": {"highest_filled": -9.54, "lowest_empty": -4.26}, "with_the_adsorbate_on_the_mesh": {"highest_filled": -8.73, "lowest_empty": -6.45, "shares_of_those_on_the_adsorbate": [0.93, 0.01]}}}, "notes_on_the_results": {"doubts": ["It counts as whole, but has 1 Mo–O bond stretched by over 18%, and so has gone part of the way to a reaction."]}, "runs_below": "They are those on the slab with its adsorbate, and any that ran out of memory. The references' had like inputs, and are left out with their warnings. The first steps were stopped after six on purpose, which the DFT code can call a failure.", "run_times": ["relaxations with a learned potential, and not DFT (149 atoms): 29 s on one shared H100.", "search for poses with the learned potential PET-MAD-S 1.6.0 and D3 (149 atoms): 1,882 s on 16 vCPUs (AMD EPYC).", "r²SCAN+rVV10 first steps from several poses in the DFT code, 4 runs (149 atoms): 224 to 473 s each on 8 vCPUs (AMD EPYC).", "r²SCAN+rVV10 relaxation, 6 runs (149 atoms): 138 to 294 s each on 8 vCPUs (AMD EPYC).", "r²SCAN+rVV10 forces at displaced structures, for vibrations, in the DFT code (149 atoms): 2,039 s on 8 vCPUs (AMD EPYC).", "run in the DFT code that needed more memory, 3 runs: 249 to 264 s each on 8 vCPUs (AMD EPYC).", "r²SCAN+rVV10 single point, 3 runs (149 atoms): 213 to 266 s each on 16 vCPUs (AMD EPYC).", "rev-vdW-DF2 and RPBE single points, 2 runs (149 atoms): 81 to 95 s each on 8 vCPUs (AMD EPYC).", "HSE06 single point, 2 runs (149 atoms): 21 to 25 s each on one H100.", "ωB97M-V single point (149 atoms): 28 s on one H200.", "ωB97M-V single point (149 atoms): 43 s on one H100."]}